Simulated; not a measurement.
{"formula": "La8Co3Pd2", "space_group": "C2/m", "property": "relaxed structure and formation energy", "method": {"name": "r²SCAN", "program": "dft", "known_error": "On alloys and other crystals with few anions or none in our tests, it missed measured formation enthalpies by 0.05 eV per atom and volumes by 1.5% on average. Its competing phases and elements may have used any of our builds. Put on one zero, their energies agreed within 0.13 meV per atom in nine of ten, but about one magnetic run in fifty ended in another state."}, "notes": ["A learned potential took the relaxation's first steps, and DFT finished it. No distortion of lower symmetry was looked for, except any that an order of spins or orbitals brings, so the crystal may be unstable against one.", "The hull is built from a list of measured and predicted phases of these elements, in the same method. Most of those were relaxed by a learned potential and then loosely by DFT, which in a few left the potential's cell as it was.", "In our tests the cohesive energies of 22 transition metals missed by 0.4 eV per atom on average, and a compound carries its elements' errors in proportion.", "The states at the Fermi level are averaged over about 0.1 eV.", "A label such as La1 counts that element's sites, in the structure's order.", "Our list of phases has no other structure of this formula, so none was compared.", "r²SCAN puts the magnetic metals Cr, Fe and Co too low in energy beside many of their compounds, so one that has been made can seem unstable, most of all where that element is among its competing phases. In our tests, the formation energies of CoSb, Co₂P, Zr₂Co, HfCo₂, FeGe, FeSi and Cr₃Si lay about 0.1 to 0.2 eV per atom above measured ones, but those of Pt's alloys with Cr or Fe (CrPt₃, FePt, FePt₃ and Fe₃Pt) lay about as far below."], "values": {"formation_energy_eV_per_atom": -0.185, "energy_above_hull_meV_per_atom": 122, "cohesive_energy_eV_per_atom": 4.33, "band_gap_eV": 0.0, "states_at_fermi_level_per_eV_per_atom": 0.79, "unenhanced_sommerfeld_coefficient_mJ_per_K2_per_mol_of_atoms": 1.87, "density_g_per_cm3": 6.37, "volume_Å3_per_atom": 30.1, "magnetic_order": "none", "dimensions_of_bonding": 3, "is_polar": false, "nearest_neighbours_Å": {"La–Co": 2.67, "La–Pd": 2.97}, "neighbours": {"La1": "3 Co (1 at 2.67 and 2 at 2.91 Å), 1 Pd at 3.09 Å and 7 La at 3.79 to 4.05 Å", "La2": "2 Co at 2.69 Å (96° apart), 1 Pd at 3.05 Å and 5 La (1 at 3.59, 2 at 3.95 and 2 at 3.99 Å)", "La3": "2 Co at 2.78 and 2.83 Å, 2 Pd at 2.97 Å and 7 La at 3.79 to 4.05 Å", "Co1": "6 La (2 at 2.67 and 4 at 2.83 Å) [octahedron]", "Co2": "6 La (2 at 2.69, 2 at 2.78 and 2 at 2.91 Å) [octahedron, angles 83 to 97°]", "Pd": "6 La (4 at 2.97, 1 at 3.05 and 1 at 3.09 Å)"}, "shortest_distances_of_other_pairs_Å": {"Co–Pd": 3.49}, "lowest_mixture_of_other_formulas": [{"formula": "La7Pd3", "space_group": "P6_3mc", "share_of_atoms": 0.513, "formation_energy_eV_per_atom": -0.534, "structure_is_from": "the Materials Project"}, {"formula": "LaCo", "space_group": "P6_3/mmc", "share_of_atoms": 0.444, "formation_energy_eV_per_atom": -0.07, "structure_is_from": "our own calculations"}, {"formula": "La4Co", "space_group": "I4_1/amd", "share_of_atoms": 0.043, "formation_energy_eV_per_atom": -0.05, "structure_is_from": "Alexandria"}], "energy_above_that_mixture_meV_per_atom": 122}, "structure": {"cell": {"a": 13.381, "b": 8.395, "c": 6.968, "beta": 91.17}, "sites": [["La", "4i", 0.1091, 0, 0.3249], ["La", "4i", 0.3888, 0, 0.6402], ["La", "8j", 0.1193, 0.2377, 0.83], ["Co", "2a", 0, 0, 0], ["Co", "4h", 0, 0.2608, 0.5], ["Pd", "4i", 0.2608, 0, 0.9972]], "relaxed_in": "r²SCAN", "before_relaxation": {"source": "a calculated one from the Alexandria database", "space_group": "C2/m", "cell": {"a": 13.429, "b": 8.329, "c": 7.023, "beta": 90.57}, "sites": [["La", "4i", 0.1109, 0, 0.3295], ["La", "4i", 0.3853, 0, 0.6453], ["La", "8j", 0.1172, 0.2407, 0.8301], ["Co", "2a", 0, 0, 0], ["Co", "4h", 0, 0.2588, 0.5], ["Pd", "4i", 0.2574, 0, 0.9979]]}}, "notes_on_the_results": {"notes": ["The formation energy is relative to double hcp La, ferromagnetic fcc Co (lower in r²SCAN than its usual form) and fcc Pd (ferromagnetic in r²SCAN, unlike the real metal; the moments lower that metal by about 10 meV per Pd atom).", "No lower state came from starting with parallel or opposed spins."]}, "run_times": {"relaxation_and_ground_state": ["The learned potential PET-OMat, first guess at the structure, which DFT may not use (13 atoms): 9 s on 4 vCPUs (Intel Xeon).", "r²SCAN single point (13 atoms, 30 k-points, spin-polarised): 88 s on 4 vCPUs (AMD EPYC).", "r²SCAN single point, 12 runs (13 atoms): from 10 s (120 k-points, light settings) to 39 s (120 k-points, spin-polarised, light settings) on 16 vCPUs, summing to 5.2 min.", "r²SCAN relaxation (13 atoms, 96 k-points, 7 steps): 68 s on 16 vCPUs (Intel Xeon).", "r²SCAN single point with band energies (13 atoms, 120 k-points, bands at 179 k-points): 47 s on 16 vCPUs (AMD EPYC).", "Together these used 2.0 vCPU-hours."]}}